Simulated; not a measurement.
{"formula": "BaIr2Ga9", "space_group": "P6/mmm", "property": "relaxed structure and formation energy", "method": {"name": "r²SCAN", "program": "dft", "known_error": "On alloys and other crystals with few anions or none in our tests, it missed measured formation enthalpies by 0.05 eV per atom and volumes by 1.5% on average. Its competing phases and elements may have used any of our builds. Put on one zero, their energies agreed within 0.13 meV per atom in nine of ten, but about one magnetic run in fifty ended in another state."}, "notes": ["A learned potential took the relaxation's first steps, and DFT finished it. No distortion of lower symmetry was looked for, except any that an order of spins or orbitals brings, so the crystal may be unstable against one.", "The values with spin–orbit coupling rest on a further run, with no atom moved. All the others leave it out.", "The hull is built from a list of measured and predicted phases of these elements, in the same method. Most of those were relaxed by a learned potential and then loosely by DFT, which in a few left the potential's cell as it was.", "In our tests the cohesive energies of 22 transition metals missed by 0.4 eV per atom on average, and a compound carries its elements' errors in proportion.", "The states at the Fermi level are averaged over about 0.1 eV.", "A label such as Ga1 counts that element's sites, in the structure's order.", "The formation energy is relative to bcc Ba, fcc Ir and α-Ga.", "Our list of phases has no other structure of this formula, so none was compared."], "values": {"formation_energy_eV_per_atom": -0.465, "energy_above_hull_meV_per_atom": 13, "cohesive_energy_eV_per_atom": 3.95, "band_gap_eV": 0.0, "states_at_fermi_level_per_eV_per_atom": 0.15, "unenhanced_sommerfeld_coefficient_mJ_per_K2_per_mol_of_atoms": 0.35, "density_g_per_cm3": 8.28, "volume_Å3_per_atom": 19.2, "magnetic_order": "none", "formation_energy_with_spin_orbit_eV_per_atom": -0.459, "band_gap_with_spin_orbit_eV": 0.0, "states_at_fermi_level_with_spin_orbit_per_eV_per_atom": 0.14, "dimensions_of_bonding": 3, "is_polar": false, "nearest_neighbours_Å": {"Ir–Ga": 2.35, "Ba–Ga": 3.54}, "neighbours": {"Ba": "12 Ga at 3.54 Å and 2 Ba at 4.03 Å", "Ir": "9 Ga (3 at 2.35 and 6 at 2.69 Å)", "Ga1": "2 Ir at 2.35 Å (180° apart) and 8 Ga at 2.93 Å", "Ga2": "2 Ir at 2.69 Å, 8 Ga (2 at 2.91, 4 at 2.93 and 2 at 3.09 Å) and 2 Ba at 3.54 Å"}, "lowest_mixture_of_other_formulas": [{"formula": "Ir4Ga9", "space_group": "I4_1/acd", "share_of_atoms": 0.481, "formation_energy_eV_per_atom": -0.486, "structure_is_by_analogy": true}, {"formula": "BaGa4", "space_group": "I4/mmm", "share_of_atoms": 0.417, "formation_energy_eV_per_atom": -0.509, "structure_is_from": "the Materials Project"}, {"formula": "Ir2Ga9", "space_group": "Pc", "share_of_atoms": 0.102, "formation_energy_eV_per_atom": -0.312, "structure_is_from": "the Materials Project"}], "energy_above_that_mixture_meV_per_atom": 13}, "structure": {"cell": {"a": 8.126, "c": 4.03}, "sites": [["Ba", "1a", 0, 0, 0], ["Ir", "2c", "1/3", "2/3", 0], ["Ga", "3f", 0.5, 0, 0], ["Ga", "6m", 0.2064, 0.4128, 0.5]], "relaxed_in": "r²SCAN", "before_relaxation": {"source": "a calculated one from the Alexandria database", "space_group": "P6/mmm", "cell": {"a": 8.23, "c": 4.054}, "sites": [["Ba", "1a", 0, 0, 0], ["Ir", "2c", "1/3", "2/3", 0], ["Ga", "3f", 0.5, 0, 0], ["Ga", "6m", 0.2058, 0.4116, 0.5]]}}, "notes_on_the_results": {"notes": ["The relaxed crystal is itself among the listed phases, one built by analogy with a form of BaIr₂In₉.", "No moments survive from a start with parallel spins."]}, "run_times": {"relaxation_and_ground_state": ["The learned potential PET-MAD, first guess at the structure, which DFT may not use (12 atoms): 11 s on 4 vCPUs (Intel Xeon).", "r²SCAN single point, 4 runs (12 atoms): from 10 s (225 k-points, light settings) to 21 s (225 k-points, spin-polarised, light settings) on 4 vCPUs (AMD EPYC), summing to 65 s.", "r²SCAN relaxation, 2 runs (12 atoms): 12 s (225 k-points, 6 steps) and 12 s (432 k-points, 5 steps) on 16 vCPUs.", "r²SCAN single point with band energies (12 atoms, 250 k-points, bands at 98 k-points): 10 s on 16 vCPUs (Intel Xeon).", "r²SCAN single point with density of states (12 atoms, 112 k-points, 896-point k-mesh for the density of states): 22 s on 4 vCPUs (AMD EPYC).", "r²SCAN+SOC single point with density of states (12 atoms, 112 k-points, 896-point k-mesh for the density of states): 44 s on 16 vCPUs (AMD EPYC).", "Together these used 27 vCPU-minutes."]}}